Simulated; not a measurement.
{"formula": "Ti2N", "space_group": "R-3m", "property": "plasma frequency and Fermi velocity", "method": {"name": "r²SCAN", "program": "The DFT code and BoltzTraP2 26.3.1", "known_error": "In our tests on 28 metals, its plasma frequencies missed the measured ones by 13% in the median and were mostly too high, most of all in the magnets Fe and FeSn, at 1.7 and 2.6 times the measured."}, "notes": ["BoltzTraP2 interpolated the bands from 299 irreducible k-points. The sums over the Fermi surface are at 300 K, without spin–orbit coupling. The plasma frequency is Drude's, unscreened. All electrons are taken to have one mean free path λ, which isn't calculated. Correlations that make electrons heavier are left out.", "These are the figures of the magnetic order that is given, and can change much with that order."], "caution": "The crystal's structure or ground state is in some doubt; see the notes after the results.", "values": {"plasma_frequency_eV": 3.29, "rms_fermi_velocity_1e5_m_per_s": 3.6, "resistivity_times_mean_free_path_1e-16_ohm_m2": 17.1, "lowest_plasma_frequency_eV": 2.08, "highest_plasma_frequency_eV": 3.76, "resistivity_times_mean_free_path_along_best_axis_1e-16_ohm_m2": 13.2, "resistivity_times_mean_free_path_along_worst_axis_1e-16_ohm_m2": 41.0}, "structure": {"cell": {"a": 3.004, "c": 14.359}, "sites": [["Ti", "6c", 0, 0, 0.2543], ["N", "3a", 0, 0, 0]], "relaxed_in": "r²SCAN", "starting_structure": "a calculated one from the Alexandria database"}, "ground_state": {"method": "r²SCAN", "program": "dft", "energy_above_hull_meV_per_atom": 77, "magnetic_order": "antiferromagnetic"}, "notes_on_the_results": {"notes": ["The plasma frequency is 3.76 eV in the ab plane and 2.08 along c, with a root mean square of 3.29. On their own k-mesh, these sums have 0.40 states per eV and atom at the Fermi level.", "The resistivity times λ is 13.2 × 10⁻¹⁶ Ω m² in the ab plane and 41.0 along c, with a harmonic mean of 17.1.", "The remaining notes are on the crystal's structure and ground state.", "The crystal lies 77 meV per atom above another structure of this formula, a measured one (COD 1100031) in space group P4_2/mnm.", "DFT often gives a metal weak moments that the real one lacks, so this one's may not be real."]}, "run_times": {"this_property": ["r²SCAN single point with band energies, 3 runs (6 atoms, 3,456 k-points, spin-polarised): from 8 s (bands at 299 k-points) to 17 s (bands at 320 k-points) on 16 vCPUs (AMD EPYC), summing to 34 s.", "BoltzTraP2, band interpolation and Boltzmann transport, 2 runs (6 atoms, 10 bands): 5 s (111 irreducible k-points) and 5 s (299 irreducible k-points) on 4 vCPUs (AMD EPYC).", "Together these used 9.7 vCPU-minutes."]}}